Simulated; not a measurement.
{"formula": "BaZnIrO5", "space_group": "C2/c", "property": "Bader charges", "method": {"name": "r²SCAN, with Bader's analysis of the density", "program": "our DFT code", "known_error": "In our tests on over 100 crystals, our DFT code's and VASP's mean charges of an element differed by 0.01 e in the median, and by about 0.3 e at most, in perchlorates, where our DFT code's match a calculation with all the electrons."}, "notes": ["Sites are numbered by element in the order of the structure's list, and are given only where an element's atoms differ by 0.05 e or more.", "A Bader charge is not an oxidation state: in a salt it's usually smaller, and in an alloy it also counts how the atoms share the space.", "Our own script averages the atoms' charges, and gives any maximum of the density on a bond between two like atoms of a non-metal or metalloid to those atoms.", "The values leave out spin–orbit coupling.", "The remaining notes are on the crystal's structure and ground state.", "With spin–orbit coupling a gap in r²SCAN is usually too narrow, so it needn't be nearer the real one than the gap without.", "The magnetic orders were compared without spin–orbit coupling, which is strong on Ir, and can change which is lowest.", "r²SCAN can choose the wrong magnetic order, or give one to a crystal that really has none."], "caution": "The crystal's structure or ground state is in some doubt; see the notes after the results.", "values": {"mean_charges_e": {"Ba": 1.64, "Zn": 1.34, "Ir": 2.31, "O": -1.06}, "charges_of_unlike_sites_e": {"O1": -0.95, "O2": -1.09, "O3": -1.08}, "mean_basin_volumes_Å3": {"Ba": 22.7, "Zn": 11.1, "Ir": 10.7, "O": 13.4}}, "structure": {"cell": {"a": 6.811, "b": 9.579, "c": 7.312, "beta": 111.02}, "sites": [["Ba", "4e", 0, 0.3386, 0.25], ["Zn", "4e", 0, 0.691, 0.25], ["Ir", "4a", 0, 0, 0], ["O", "4e", 0, 0.0591, 0.25], ["O", "8f", 0.0928, 0.1858, 0.5896], ["O", "8f", 0.2111, 0.4361, 0.9287]], "relaxed_in": "r²SCAN", "starting_structure": "a calculated one from the Alexandria database"}, "ground_state": {"method": "r²SCAN", "program": "our DFT code", "energy_above_hull_meV_per_atom": 61, "magnetic_order": "antiferromagnetic"}, "notes_on_the_results": {"notes": ["The remaining notes are on the crystal's structure and ground state.", "The ground state's band edges weren't searched for again with spin–orbit coupling, so its gap with that may be too wide.", "Without a U, the gap in r²SCAN of a compound with moments on an open d shell can be several times too narrow."]}, "run_times": {"this_property": ["Our DFT code, r²SCAN single point with Bader charges (32 atoms, 96 k-points, spin-polarised): 54 s on 16 vCPUs (AMD EPYC)."]}}